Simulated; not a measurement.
{"series": "Pt on Mo's site in different crystals", "what_changes": "the host, in order of its band gap", "about": "These values are gathered from the members' own records, and the series may have further members that aren't given here. A pair of members is compared in the methods that have both. The methods disagree on it if two put it in opposite orders, each by more than any stated margin, and it's otherwise too close to tell if one is within that margin. Signs are counted likewise. A percentage is null where the mean size is within the margin. Agreement between methods doesn't show that they're right.", "quantities": [{"quantity": "the donor level, at which it stops being positive, in eV below the conduction-band bottom", "methods_and_checks": ["Each member is one guest atom in a supercell at one k-point, corrected for the cell's size, and usually by a larger cell in r²SCAN, which in narrow gaps has four. With VASP its structures were searched for in PBEsol and relaxed in r²SCAN, with rVV10 where that is named. The hybrids HSE06 and DD-RSH-CAM, in our DFT code, start mainly from those and from each other's, and r²SCAN's levels are set against HSE06's band edges, so the three aren't independent. Spin–orbit coupling is left out. Where an element has several sites, members may be on different ones. A value that isn't settled is left out, and the members' own records have further doubts. On 104 measured levels r²SCAN was 14% of the gap off on average, which passed our mark. It missed on 3d metals on a site and in Ge. On 105 measured levels HSE06 was 13% of the gap off on average, which passed our mark. It missed on 3d metals on a site, on interstitials and in Ge. On 98 measured levels DD-RSH-CAM was 16% of the gap off on average, which passed our mark. It missed on 3d metals on a site, on interstitials, in Ge, on single acceptors, on interstitial hydrogen and on 3d metals. The tests of the method as it's run here weren't blind: the calculation, and our rules for which values count, were refined after results on those cases had been seen, though nothing was fitted to them. In earlier blind tests against measurement, all three passed our mark on hydrogen and missed it on single donors, and r²SCAN passed it on 3d metals and missed it on single acceptors. A level in the gap is never negative, so the tally of signs says nothing here."], "members": [{"member": "MoTe2 (P6_3/mmc)", "r²SCAN+rVV10": 0.68, "HSE06": 0.99, "DD-RSH-CAM": 0.96}, {"member": "MoSe2 (P6_3/mmc)", "r²SCAN+rVV10": 1.05, "HSE06": 1.18, "DD-RSH-CAM": 1.16}, {"member": "MoS2 (P6_3/mmc)", "r²SCAN+rVV10": 1.25, "HSE06": 1.24, "DD-RSH-CAM": 1.24}, {"member": "MoS2 (R3m)", "r²SCAN+rVV10": 1.21, "HSE06": 1.27, "DD-RSH-CAM": 1.28}], "agreement": {"margin": 0.05, "all methods": {"on_each_member's_sign": {"agree": 4, "disagree": 0}, "on_each_pair's_order": {"agree": 5, "disagree": 0, "too_close_to_tell": 1}}, "HSE06 against r²SCAN+rVV10": {"on_each_member's_sign": {"agree": 4, "disagree": 0}, "on_each_pair's_order": {"agree": 5, "disagree": 0, "too_close_to_tell": 1}, "mean_difference": 0.122, "mean_absolute_difference_as_percent_of_the_mean_size": 12.2, "mean_absolute_difference_in_changes_between_members_as_percent_of_their_mean_size": 55.1}, "DD-RSH-CAM against r²SCAN+rVV10": {"on_each_member's_sign": {"agree": 4, "disagree": 0}, "on_each_pair's_order": {"agree": 5, "disagree": 0, "too_close_to_tell": 1}, "mean_difference": 0.112, "mean_absolute_difference_as_percent_of_the_mean_size": 11.2, "mean_absolute_difference_in_changes_between_members_as_percent_of_their_mean_size": 48.7}}}, {"quantity": "the acceptor level, at which it turns negative, in eV above the valence-band top", "methods_and_checks": ["Each member is one guest atom in a supercell at one k-point, corrected for the cell's size, and usually by a larger cell in r²SCAN, which in narrow gaps has four. With VASP its structures were searched for in PBEsol and relaxed in r²SCAN, with rVV10 where that is named. The hybrids HSE06 and DD-RSH-CAM, in our DFT code, start mainly from those and from each other's, and r²SCAN's levels are set against HSE06's band edges, so the three aren't independent. Spin–orbit coupling is left out. Where an element has several sites, members may be on different ones. A value that isn't settled is left out, and the members' own records have further doubts. On 104 measured levels r²SCAN was 14% of the gap off on average, which passed our mark. It missed on 3d metals on a site and in Ge. On 105 measured levels HSE06 was 13% of the gap off on average, which passed our mark. It missed on 3d metals on a site, on interstitials and in Ge. On 98 measured levels DD-RSH-CAM was 16% of the gap off on average, which passed our mark. It missed on 3d metals on a site, on interstitials, in Ge, on single acceptors, on interstitial hydrogen and on 3d metals. The tests of the method as it's run here weren't blind: the calculation, and our rules for which values count, were refined after results on those cases had been seen, though nothing was fitted to them. In earlier blind tests against measurement, all three passed our mark on hydrogen and missed it on single donors, and r²SCAN passed it on 3d metals and missed it on single acceptors. A level in the gap is never negative, so the tally of signs says nothing here."], "members": [{"member": "MoTe2 (P6_3/mmc)", "r²SCAN+rVV10": 0.78, "HSE06": 0.73, "DD-RSH-CAM": 0.68}, {"member": "MoSe2 (P6_3/mmc)", "r²SCAN+rVV10": 0.67, "HSE06": 0.63, "DD-RSH-CAM": 0.62}, {"member": "MoS2 (P6_3/mmc)", "r²SCAN+rVV10": 0.7, "HSE06": 0.55, "DD-RSH-CAM": 0.55}, {"member": "MoS2 (R3m)", "r²SCAN+rVV10": 0.63, "HSE06": 0.49, "DD-RSH-CAM": 0.5}], "agreement": {"margin": 0.05, "all methods": {"on_each_member's_sign": {"agree": 4, "disagree": 0}, "on_each_pair's_order": {"agree": 3, "disagree": 0, "too_close_to_tell": 3}}, "HSE06 against r²SCAN+rVV10": {"on_each_member's_sign": {"agree": 4, "disagree": 0}, "on_each_pair's_order": {"agree": 4, "disagree": 0, "too_close_to_tell": 2}, "mean_difference": -0.095, "mean_absolute_difference_as_percent_of_the_mean_size": 13.7, "mean_absolute_difference_in_changes_between_members_as_percent_of_their_mean_size": 87.5}, "DD-RSH-CAM against r²SCAN+rVV10": {"on_each_member's_sign": {"agree": 4, "disagree": 0}, "on_each_pair's_order": {"agree": 3, "disagree": 0, "too_close_to_tell": 3}, "mean_difference": -0.107, "mean_absolute_difference_as_percent_of_the_mean_size": 15.5, "mean_absolute_difference_in_changes_between_members_as_percent_of_their_mean_size": 68.7}}}, {"quantity": "formation energy from the elements at 0 K, with the Fermi level in mid-gap, in eV", "methods_and_checks": ["The guest comes from its element at 0 K, and any atom that it replaces returns to its own, so no compound limits their chemical potentials. The Fermi level is in the middle of HSE06's gap, and each method has its own lowest charge there. The elements have r²SCAN's structures and magnetic orders in each method, but for weak moments and moves worth under 0.05 eV, and any change that r²SCAN found in a larger supercell is added in each. Unless it's noted otherwise, the r²SCAN and rev-vdW-DF2 values are VASP's, shifted by our DFT code's difference from it on single points in r²SCAN. The HSE06 value comes from the same code and supercells as its levels, with no dispersion forces. The rev-vdW-DF2 value comes from single points in VASP on r²SCAN's structures and spins, at each charge within 0.5 eV of the lowest in r²SCAN. HSE06's and rev-vdW-DF2's formation energies haven't been checked against measurements."], "members": [{"member": "MoTe2 (P6_3/mmc)", "note": "HSE06's value rests on elemental Mo and Pt, and a hybrid is poorly suited to a metal with partly filled d bands.", "r²SCAN+rVV10": 2.0, "HSE06": 1.52, "rev-vdW-DF2": 2.02}, {"member": "MoSe2 (P6_3/mmc)", "note": "The charge in mid-gap is −1 in r²SCAN+rVV10, −1 in HSE06, 0 in rev-vdW-DF2. HSE06's value rests on elemental Mo and Pt, and a hybrid is poorly suited to a metal with partly filled d bands.", "r²SCAN+rVV10": 3.94, "HSE06": 3.74, "rev-vdW-DF2": 3.79}, {"member": "MoS2 (P6_3/mmc)", "note": "HSE06's value rests on elemental Mo and Pt, and a hybrid is poorly suited to a metal with partly filled d bands.", "r²SCAN+rVV10": 4.97, "HSE06": 4.88, "rev-vdW-DF2": 4.84}, {"member": "MoS2 (R3m)", "note": "HSE06's value rests on elemental Mo and Pt, and a hybrid is poorly suited to a metal with partly filled d bands.", "r²SCAN+rVV10": 4.94, "HSE06": 4.82, "rev-vdW-DF2": 4.82}], "agreement": {"margin": 0.1, "all methods": {"on_each_member's_sign": {"agree": 4, "disagree": 0}, "on_each_pair's_order": {"agree": 5, "disagree": 0, "too_close_to_tell": 1}}, "HSE06 against r²SCAN+rVV10": {"on_each_member's_sign": {"agree": 4, "disagree": 0}, "on_each_pair's_order": {"agree": 5, "disagree": 0, "too_close_to_tell": 1}, "mean_difference": -0.222, "mean_absolute_difference_as_percent_of_the_mean_size": 5.6, "mean_absolute_difference_in_changes_between_members_as_percent_of_their_mean_size": 12.6}, "rev-vdW-DF2 against r²SCAN+rVV10": {"on_each_member's_sign": {"agree": 4, "disagree": 0}, "on_each_pair's_order": {"agree": 5, "disagree": 0, "too_close_to_tell": 1}, "mean_difference": -0.095, "mean_absolute_difference_as_percent_of_the_mean_size": 2.6, "mean_absolute_difference_in_changes_between_members_as_percent_of_their_mean_size": 5.2}}}]}